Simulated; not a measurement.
{"material": "amorphous SiO₂/largely crystalline HfO₂ with an oxide layer of 50% Nb and 50% Ti", "family": "dipole layers between amorphous silica and largely crystalline hafnia", "design": {"dopant": "Nb", "codopant": "Ti", "share": 50}, "added_cations_1e14_per_cm2": {"Nb": 3.63, "Ti": 3.63}, "method": "Learned potentials made this structure. NEP89 quenched the two films, and PET-MAD relaxed them, and then, with every mass set to 25 u, melted the middle of the stack at 5000 K, held it at 3200 K for 4.5 ps, cooled it to 1400 K in 9 ps and then to 100 K, and relaxed it. r²SCAN at 500 eV (PAW, Γ point, dipole correction) then relaxed it for up to 12 steps, towards 0.12 eV/Å. Atoms tagged 0 stayed where the potentials put them, and those tagged 2 moved as one body. The undoped stacks' and crystalline oxides' values were calculated beforehand in the DFT code, with the same PAW files. A threshold shift is the vacuum step of a blank, which is the same stack with a layer of HfO₂, less this stack's.", "check_against_measurements": "This method missed its check: for six elements, differences between mean shifts were 0.32 V off, where 0.25 was allowed and predicting no change gives 0.44. That supports a large change's direction, and not its size. The other quantities are unchecked. No measured shift was compared for Nb. Measured with Ti alone, in other stacks: about +0.25 V for 1 nm of its oxide (Maeng et al., Applied Physics Letters 96, 082905, 2010).", "limits": "There is no silicon channel, gate metal or fixed charge, and the layer was put at the interface by hand. The potentials have no explicit long-range electrostatics. PET-MAD's energies favour large dipoles more than r²SCAN's do, so it probably exaggerates differences between layers. The slab's free faces can set its gap. The melt's height is fixed by an assumed volume for each oxide, which the added thickness mostly repeats.", "note": "This is one small glass. Its step scatters from glass to glass by 0.6 to 1.2 V, depending on the layer, so only the mean of many is a prediction. A state's shares are as the DFT code divides it among the atoms, and another division would give other shares.", "zero_of_the_shifts": "The blank only adds HfO₂ to HfO₂, which should shift nothing, yet its vacuum step lies 0.26 ± 0.05 V from that of the stack with no layer, for an unknown cause. So the zero of these shifts is unsure by about that much, and those from the blank were mostly more negative than the measured ones. This layer's mean shift is negative from the blank and positive from the stack with no layer, so the calculation doesn't show which way it moves a threshold.", "threshold_shift_of_all_cells_V": {"mean": -0.101, "standard_error": 0.06, "cells": 127, "mean_from_the_stack_with_no_layer": 0.162}, "r2SCAN": {"vacuum_step_hafnia_less_silica_eV": -1.761, "slab_gap_eV": 2.969, "highest_filled_state_shares": {"O": 0.95, "Si": 0.0, "Hf": 0.03, "Nb": 0.01, "Ti": 0.01}, "lowest_empty_state_shares": {"O": 0.26, "Si": 0.0, "Hf": 0.02, "Nb": 0.31, "Ti": 0.41}, "threshold_shift_V": 0.081, "largest_force_left_eV_per_angstrom": 0.112, "dopants": {"Nb": {"effective_coordination_number": 4.47, "oxygen_bond_angstrom": 1.902, "share_of_its_oxygens_on_Si": 0.22, "share_of_its_oxygens_on_Hf": 0.44}, "Ti": {"effective_coordination_number": 4.58, "oxygen_bond_angstrom": 1.892, "share_of_its_oxygens_on_Si": 0.21, "share_of_its_oxygens_on_Hf": 0.47}}, "Si_O_Si_bridges": 43, "oxygens_on_one_Si": 10, "O_O_bonds": 0}, "structure_from_the_learned_potentials": {"cell_angstrom": [10.5, 10.5, 30.0], "elements": "O O Si O O Si O Si Si O O O Si O O O O O O O O O O Si O O O O O Si Si O Si Si O O O O Si O O O O Si Si O Si Si Si O O Si Si O Si O O O Si O O O Si O Si O O Si O O O Si O O Hf O O O Hf O Hf O O O O O O Hf O O Hf O O O O O Hf O Hf O Hf O Hf O Hf Hf O Hf Hf Hf O Hf O O Hf O O Hf O Hf O Hf O O O O O O O O Hf Hf O Hf O O O O Hf O Hf O O O O O O O O Nb O O Ti O Nb Nb O Ti O Ti O O O O O Nb O O O Ti", "tags": "10111001000001111011110001100110010111100010001010000010110100100001101012122121121112211211112112221122221222212121212211221221111211122221121211111111111111111111111111", "positions_angstrom": [[6.483, 7.373, 11.431], [4.267, 9.809, 9.052], [6.518, 4.97, 17.993], [9.295, 1.009, 12.612], [1.775, 2.924, 14.944], [1.011, 0.326, 7.005], [6.202, 9.382, 7.132], [7.949, 0.205, 12.217], [4.406, 6.244, 7.473], [1.91, 1.123, 5.903], [3.037, 5.492, 7.864], [6.726, 3.792, 5.444], [10.164, 8.204, 6.892], [1.194, 6.791, 10.255], [4.741, 3.693, 15.407], [8.231, 4.125, 21.085], [9.212, 8.814, 15.216], [7.624, 4.59, 7.862], [2.158, 9.279, 10.652], [3.726, 7.265, 11.056], [7.22, 10.25, 13.578], [2.778, 1.311, 10.304], [8.337, 10.475, 8.122], [10.288, 6.881, 9.433], [7.386, 8.302, 9.17], [2.006, 3.826, 9.644], [8.275, 9.344, 11.415], [5.408, 3.419, 7.725], [9.9, 5.67, 8.427], [2.166, 7.739, 11.166], [4.983, 7.297, 12.084], [10.489, 1.35, 7.71], [3.357, 1.663, 6.43], [1.946, 2.649, 10.776], [8.288, 2.269, 6.79], [0.396, 2.213, 10.975], [2.37, 3.257, 12.256], [1.654, 5.326, 13.853], [7.794, 7.982, 10.68], [9.252, 4.658, 5.94], [2.946, 2.609, 7.711], [0.332, 9.541, 6.279], [4.861, 6.021, 13.037], [2.288, 4.052, 8.039], [7.985, 3.82, 6.472], [8.599, 2.178, 9.426], [7.57, 2.586, 10.606], [4.647, 9.438, 7.511], [2.786, 10.333, 9.593], [0.233, 6.815, 6.257], [1.908, 10.267, 8.229], [6.268, 4.406, 8.715], [8.918, 1.454, 8.028], [4.84, 5.424, 6.108], [1.499, 3.727, 13.585], [10.433, 8.205, 8.506], [1.632, 7.678, 12.705], [6.443, 3.649, 10.124], [7.622, 9.087, 7.785], [9.086, 7.002, 10.544], [4.16, 0.255, 6.658], [5.475, 5.844, 8.682], [9.809, 2.48, 12.148], [4.175, 7.852, 7.264], [10.364, 5.351, 6.895], [8.543, 8.26, 6.732], [1.026, 4.237, 7.038], [0.938, 6.788, 13.875], [0.679, 0.237, 15.733], [4.233, 2.712, 5.514], [7.014, 1.214, 11.302], [5.255, 3.833, 6.129], [1.196, 6.397, 18.036], [6.731, 0.683, 24.496], [4.992, 2.412, 19.841], [6.734, 4.182, 24.506], [1.48, 0.681, 24.497], [6.989, 2.283, 19.268], [2.775, 9.423, 24.127], [4.187, 9.621, 19.371], [8.019, 6.022, 20.755], [9.501, 2.431, 22.737], [4.671, 1.492, 18.053], [3.037, 1.237, 16.316], [1.547, 9.826, 19.645], [9.172, 7.683, 24.549], [6.779, 5.929, 22.544], [5.591, 7.994, 17.072], [6.645, 5.958, 19.302], [6.776, 9.433, 22.539], [4.411, 5.851, 19.947], [10.455, 0.867, 20.94], [2.85, 7.156, 20.555], [5.189, 4.158, 18.388], [6.78, 2.439, 22.542], [6.68, 8.883, 18.357], [5.324, 5.536, 14.878], [1.528, 5.927, 22.544], [2.778, 2.427, 24.13], [6.732, 7.684, 24.498], [6.47, 9.382, 20.253], [9.498, 1.96, 16.502], [8.027, 9.429, 24.123], [4.248, 9.425, 22.737], [0.114, 0.681, 23.023], [8.028, 2.429, 24.127], [6.715, 1.947, 16.571], [8.028, 5.93, 24.129], [2.776, 5.925, 24.132], [0.113, 7.68, 23.023], [3.921, 7.677, 24.554], [2.948, 0.346, 18.195], [3.926, 4.175, 24.556], [6.611, 8.07, 15.163], [5.362, 7.677, 23.026], [5.367, 7.694, 20.944], [4.25, 5.927, 22.744], [1.202, 5.924, 20.302], [1.479, 7.677, 24.499], [0.116, 4.18, 23.027], [5.541, 0.703, 20.931], [8.393, 2.176, 20.694], [9.172, 0.677, 24.548], [9.499, 9.431, 22.731], [8.22, 8.071, 20.514], [3.92, 0.672, 24.55], [1.53, 2.437, 22.543], [9.572, 2.516, 19.155], [5.153, 4.18, 20.946], [2.29, 8.961, 17.181], [2.937, 9.078, 20.771], [5.367, 4.179, 23.03], [2.744, 4.786, 19.721], [1.094, 2.332, 20.1], [4.895, 9.644, 16.169], [4.252, 2.43, 22.743], [1.526, 9.428, 22.54], [9.175, 4.178, 24.55], [5.361, 0.677, 23.024], [0.513, 4.093, 20.935], [9.833, 9.381, 20.04], [1.483, 4.18, 24.505], [9.658, 5.765, 19.462], [9.5, 5.93, 22.74], [1.19, 7.474, 15.382], [8.168, 0.084, 20.275], [4.087, 7.009, 18.18], [9.928, 9.178, 18.036], [3.953, 6.871, 15.669], [4.809, 1.926, 16.05], [4.792, 8.686, 12.998], [8.514, 3.331, 11.67], [8.382, 6.995, 14.796], [10.438, 3.395, 13.291], [10.03, 5.423, 17.614], [0.138, 9.101, 16.28], [1.354, 1.742, 18.121], [0.864, 2.07, 16.323], [0.275, 7.735, 20.939], [2.625, 7.232, 16.935], [0.366, 4.008, 16.934], [7.988, 4.301, 17.637], [9.826, 6.695, 13.692], [6.236, 5.992, 16.766], [7.278, 5.666, 14.372], [5.631, 9.643, 14.38], [5.047, 0.98, 14.417], [3.02, 1.684, 20.035], [9.139, 6.494, 16.411], [8.153, 2.388, 17.613]]}, "structure_after_r2SCAN": {"cell_angstrom": [10.5, 10.5, 30.0], "elements": "O O Si O O Si O Si Si O O O Si O O O O O O O O O O Si O O O O O Si Si O Si Si O O O O Si O O O O Si Si O Si Si Si O O Si Si O Si O O O Si O O O Si O Si O O Si O O O Si O O Hf O O O Hf O Hf O O O O O O Hf O O Hf O O O O O Hf O Hf O Hf O Hf O Hf Hf O Hf Hf Hf O Hf O O Hf O O Hf O Hf O Hf O O O O O O O O Hf Hf O Hf O O O O Hf O Hf O O O O O O O O Nb O O Ti O Nb Nb O Ti O Ti O O O O O Nb O O O Ti", "tags": "10111001000001111011110001100110010111100010001010000010110100100001101012122121121112211211112112221122221222212121212211221221111211122221121211111111111111111111111111", "positions_angstrom": [[6.587, 7.476, 11.463], [4.267, 9.809, 9.052], [7.109, 4.667, 17.799], [9.365, 1.033, 12.65], [2.142, 2.606, 14.709], [1.011, 0.326, 7.005], [6.202, 9.382, 7.132], [8.062, 0.198, 12.183], [4.406, 6.244, 7.473], [1.91, 1.123, 5.903], [3.037, 5.492, 7.864], [6.726, 3.792, 5.444], [10.164, 8.204, 6.892], [1.232, 6.783, 10.226], [5.328, 3.628, 15.27], [8.909, 3.693, 21.011], [9.666, 8.64, 15.284], [7.624, 4.59, 7.862], [2.213, 9.226, 10.644], [3.867, 7.241, 11.013], [7.386, 10.015, 13.476], [2.802, 1.278, 10.256], [8.337, 10.475, 8.122], [10.288, 6.881, 9.433], [7.386, 8.302, 9.17], [1.998, 3.822, 9.623], [8.448, 9.43, 11.26], [5.408, 3.419, 7.725], [9.9, 5.67, 8.427], [2.288, 7.673, 11.109], [5.096, 7.274, 12.089], [10.489, 1.35, 7.71], [3.357, 1.663, 6.43], [1.98, 2.61, 10.708], [8.288, 2.269, 6.79], [0.436, 2.199, 10.956], [2.524, 3.193, 12.13], [1.955, 5.141, 13.864], [7.872, 8.039, 10.664], [9.252, 4.658, 5.94], [2.946, 2.609, 7.711], [0.332, 9.541, 6.279], [5.103, 5.942, 12.973], [2.288, 4.052, 8.039], [7.985, 3.82, 6.472], [8.599, 2.178, 9.426], [7.622, 2.612, 10.636], [4.647, 9.438, 7.511], [2.792, 10.301, 9.583], [0.233, 6.815, 6.257], [1.908, 10.267, 8.229], [6.268, 4.406, 8.715], [8.918, 1.454, 8.028], [4.84, 5.424, 6.108], [1.732, 3.571, 13.506], [10.433, 8.205, 8.506], [1.902, 7.546, 12.683], [6.488, 3.666, 10.133], [7.622, 9.087, 7.785], [9.117, 7.002, 10.553], [4.16, 0.255, 6.658], [5.475, 5.844, 8.682], [9.898, 2.49, 12.165], [4.175, 7.852, 7.264], [10.364, 5.351, 6.895], [8.543, 8.26, 6.732], [1.026, 4.237, 7.038], [1.281, 6.614, 13.842], [1.408, -0.082, 15.586], [4.233, 2.712, 5.514], [7.084, 1.244, 11.361], [5.255, 3.833, 6.129], [1.774, 5.964, 17.947], [7.46, 0.22, 24.361], [5.729, 1.933, 19.713], [7.463, 3.72, 24.371], [2.208, 0.218, 24.361], [7.711, 1.787, 19.168], [3.504, 8.961, 23.992], [4.932, 9.042, 18.932], [8.682, 5.568, 20.594], [10.23, 1.968, 22.602], [5.416, 1.067, 17.923], [3.581, 1.36, 16.383], [2.358, 9.343, 19.619], [9.901, 7.22, 24.413], [7.508, 5.467, 22.409], [5.985, 7.838, 17.21], [7.221, 5.516, 19.211], [7.505, 8.97, 22.404], [5.031, 5.422, 19.869], [11.224, 0.464, 20.795], [3.522, 6.737, 20.518], [5.883, 3.668, 18.117], [7.509, 1.977, 22.407], [7.474, 8.472, 18.224], [5.798, 5.476, 14.761], [2.256, 5.464, 22.409], [3.507, 1.964, 23.995], [7.46, 7.221, 24.362], [7.34, 8.934, 20.133], [10.123, 1.491, 16.452], [8.756, 8.967, 23.987], [4.976, 8.963, 22.602], [0.842, 0.218, 22.887], [8.757, 1.966, 23.991], [7.355, 1.811, 16.418], [8.757, 5.467, 23.994], [3.505, 5.462, 23.996], [0.842, 7.217, 22.888], [4.65, 7.214, 24.419], [3.645, -0.046, 17.96], [4.655, 3.713, 24.421], [6.931, 7.975, 15.231], [6.091, 7.215, 22.891], [6.007, 7.338, 20.791], [4.979, 5.465, 22.608], [1.858, 5.486, 20.158], [2.208, 7.214, 24.364], [0.845, 3.718, 22.892], [6.16, 0.146, 20.773], [9.156, 1.776, 20.564], [9.901, 0.215, 24.412], [10.228, 8.968, 22.596], [8.943, 7.616, 20.438], [4.649, 0.209, 24.414], [2.259, 1.974, 22.408], [10.248, 2.213, 19.023], [5.824, 3.715, 20.787], [2.761, 8.609, 17.133], [3.887, 8.651, 20.576], [6.096, 3.717, 22.895], [3.405, 4.332, 19.586], [1.859, 1.915, 19.954], [5.129, 9.429, 16.273], [4.981, 1.967, 22.608], [2.255, 8.965, 22.405], [9.904, 3.715, 24.415], [6.09, 0.215, 22.889], [1.195, 3.66, 20.809], [10.668, 8.979, 19.994], [2.212, 3.717, 24.37], [10.294, 5.324, 19.337], [10.229, 5.467, 22.605], [1.612, 7.251, 15.339], [8.952, -0.337, 20.229], [4.575, 6.539, 18.12], [10.599, 8.863, 18.017], [4.41, 6.706, 15.616], [5.463, 1.933, 16.079], [4.886, 8.585, 13.107], [8.605, 3.347, 11.685], [8.826, 6.878, 14.819], [10.632, 3.356, 13.291], [10.579, 5.024, 17.471], [0.698, 8.869, 16.229], [1.892, 1.152, 18.078], [1.56, 1.718, 16.225], [0.95, 7.253, 20.81], [3.121, 6.882, 16.892], [0.959, 3.609, 16.83], [8.608, 4.012, 17.496], [10.177, 6.572, 13.641], [6.753, 5.809, 16.703], [7.702, 5.656, 14.199], [5.881, 9.438, 14.459], [5.486, 0.834, 14.566], [3.76, 1.212, 19.847], [9.71, 6.149, 16.298], [8.841, 2.062, 17.507]]}, "run_times": ["melt and quench of 2 cells with the learned potential PET-MAD, 64 runs (170 atoms): 3,146 to 6,176 s each on 4 vCPUs (AMD EPYC, Intel Xeon).", "r²SCAN relaxation, 128 runs (170 atoms): 121 to 944 s each on 16 vCPUs (AMD EPYC, Intel Xeon).", "HSE06 single point, 4 runs (170 atoms): 525 to 1,645 s each on 16 vCPUs (AMD EPYC, Intel Xeon)."]}